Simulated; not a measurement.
{"formula": "La2PtGa2", "space_group": "C2/m", "property": "plasma frequency and Fermi velocity", "method": {"name": "r²SCAN", "program": "The DFT code and BoltzTraP2 26.3.1", "known_error": "In our tests on 28 metals, its plasma frequencies missed the measured ones by 13% in the median and were mostly too high, most of all in the magnets Fe and FeSn, at 1.7 and 2.6 times the measured."}, "notes": ["BoltzTraP2 interpolated the bands from 1713 irreducible k-points. The sums over the Fermi surface are at 300 K, without spin–orbit coupling. The plasma frequency is Drude's, unscreened. All electrons are taken to have one mean free path λ, which isn't calculated. Correlations that make electrons heavier are left out."], "caution": "The crystal's structure or ground state is in some doubt; see the notes after the results.", "structure": {"cell": {"a": 11.251, "b": 4.414, "c": 11.727, "beta": 120.44}, "sites": [["La", "4i", 0.0594, 0, 0.3514], ["La", "4i", 0.2037, 0, 0.115], ["Pt", "4i", 0.2532, 0, 0.6824], ["Ga", "4i", 0.3759, 0, 0.4219], ["Ga", "4i", 0.4919, 0, 0.1096]], "relaxed_in": "r²SCAN", "starting_structure": "a calculated one from the Alexandria database"}, "values": {"plasma_frequency_eV": 2.75, "rms_fermi_velocity_1e5_m_per_s": 3.21, "resistivity_times_mean_free_path_1e-16_ohm_m2": 22.8, "lowest_plasma_frequency_eV": 1.81, "highest_plasma_frequency_eV": 3.57, "resistivity_times_mean_free_path_along_best_axis_1e-16_ohm_m2": 14.8, "resistivity_times_mean_free_path_along_worst_axis_1e-16_ohm_m2": 43.4}, "ground_state": {"method": "r²SCAN", "program": "dft", "energy_above_hull_meV_per_atom": 78, "magnetic_order": "none"}, "notes_on_the_results": {"notes": ["The plasma frequency is 3.57 eV along b, 2.57 at 9° from [101] and 1.81 at 6° from [10−1], with a root mean square of 2.75. On their own k-mesh, these sums have 0.70 states per eV and atom at the Fermi level.", "The resistivity times λ is 14.8 × 10⁻¹⁶ Ω m² along b, 24.6 at 7° from [101] and 43.4 at 4° from [10−1], with a harmonic mean of 22.8.", "The remaining notes are on the crystal's structure and ground state.", "The crystal's relaxation moved far from the starting structure."]}, "run_times": {"this_property": ["r²SCAN single point with band energies, 7 runs (10 atoms, 200 k-points): from 14 s (bands at 112 k-points) to 71 s (bands at 1,713 k-points) on 16 vCPUs (AMD EPYC), summing to 3.9 min.", "BoltzTraP2, band interpolation and Boltzmann transport, 4 runs (10 atoms): from 2 s (7 bands, 112 irreducible k-points) to 14 s (8 bands, 1,713 irreducible k-points) on 4 vCPUs (AMD EPYC), summing to 23 s.", "Together these used 64 vCPU-minutes."]}}